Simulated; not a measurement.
{"formula": "NaNbO3", "space_group": "Pna2_1", "property": "refractive index and optical absorption", "method": {"name": "r²SCAN by independent particles, moved to HSE06's gap, without excitons, local fields, phonons or spin–orbit coupling", "program": "dft", "known_error": "In our tests on 54 crystals with direct gaps over 1.2 eV, it missed the refractive index measured below the gap by 3% on average, while Abbe numbers were about a quarter too high, and absorption near the edge was often only half the measured."}, "notes": ["The onsets share the error of HSE06's gap. In our tests on 25 oxides of early transition metals to which it gave 2 to 4 eV, HSE06 missed the measured gap, mostly an edge of absorption, by 0.4 eV on average, and was usually too wide.", "The remaining notes are on the crystal's structure and ground state.", "The gap in r²SCAN is typically 20 to 30% too narrow, by our tests."], "structure": {"cell": {"a": 5.516, "b": 5.442, "c": 7.889}, "sites": [["Na", "4a", 0.0254, 0.0064, 0], ["Nb", "4a", 0.0085, 0.4973, 0.2492], ["O", "4a", 0.0149, 0.4277, 0.4806], ["O", "4a", 0.2031, 0.7915, 0.2659], ["O", "4a", 0.224, 0.7837, 0.6927]], "relaxed_in": "r²SCAN", "starting_structure": "a calculated one from the Materials Project"}, "values": {"refractive_index_at_long_wavelengths": 2.16, "electronic_permittivity": 4.65, "refractive_index_at_589_nm": 2.23, "refractive_index_at_589_nm_by_polarisation": {"along a": 2.24, "along b": 2.26, "along c": 2.2}, "birefringence_at_long_wavelengths": 0.053, "birefringence_at_589_nm": 0.068, "abbe_number": 21, "onset_of_direct_absorption_at_1_per_μm_eV": 4.26, "onset_above_band_gap_eV": 0.38, "onset_of_direct_absorption_at_10_per_μm_eV": 4.54, "direct_absorption_at_589_nm_per_μm": 0, "efficiency_of_an_ideal_solar_cell_0.5_μm_thick_by_direct_absorption_percent": 0.0}, "ground_state": {"method": "r²SCAN", "program": "dft", "energy_above_hull_meV_per_atom": 0, "magnetic_order": "none"}, "notes_on_the_results": {"notes": ["Every transition is moved up by 0.96 eV, which makes the least direct gap 3.88 eV, as in HSE06. That is also its band gap.", "The transition across r²SCAN's least direct gap, at Γ, is weak: its Kane energy 2|p|²/m is 0.01 eV, as a mean over polarisations (0.03 along a, 0.00 along b and 0.00 along c). The first transition at that point whose mean Kane energy is 1 eV or more lies 0.55 eV higher.", "Direct absorption that is under 1 per μm, but can still matter in a thick piece, begins at the least direct gap of 3.88 eV.", "Some polarisation reaches 1 per μm at 4.21 eV, and at 4.46 eV all of them do, a spread of 0.25 eV. By axis, it is first reached at 4.24 eV along a, 4.21 eV along b and 4.46 eV along c.", "Up to 11 eV, the mean ε₂, smoothed by 0.1 eV, has peaks of 7.8 at 5.8 eV, 8.4 at 6.6 eV and 4.5 at 10.1 eV."]}, "run_times": {"this_property": ["HSE06 single point with band energies (20 atoms, 54 k-points, bands at 8 k-points): 58 s on 16 vCPUs (AMD EPYC).", "r²SCAN single point with independent-particle optics (20 atoms, 72 k-points, 36-point k-mesh for the optics, 155 bands, k·p interpolation between the k-points): 1.7 min on 4 vCPUs (AMD EPYC).", "r²SCAN single point with independent-particle optics (20 atoms, 72 k-points, 1 k-point for the optics, 51 empty bands): 28 s on 4 vCPUs (AMD EPYC).", "Together these used 24 vCPU-minutes."]}}